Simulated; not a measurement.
{"fragment": "Cl", "formula": "Cl", "covered_by": "Al*, 24 in the cell, or 17.2 a nm²", "face": "Al₃Ta(110)", "about": "Part of a network of reactions for the thermal atomic layer deposition of Al3Ta on itself. The slab was cut from the crystal at rev-vdW-DF2's lattice (a = 3.846, c = 8.550 Å), and is 8.1 Å thick, with its lowest 57% of atoms held and Al outermost. In rev-vdW-DF2 it had the lowest surface energy of 23 endings of 9 low-index faces that aren't polar, each in its smallest cell, at chemical potentials midway between those of the film's equilibria with its two neighbouring solids. In rev-vdW-DF2's tests of this slab with Cl, CO and an adatom, a finer k-mesh than the energies' moved an energy of adsorption by up to 0.01 eV (0.7%), a wider cell (where the site was the same) by 0.01 eV (0.6%), and more held layers by 0.04 eV (2.3%), where the percentages are of those energies' mean size.", "method": "Plane-wave PAW DFT in our DFT code. rev-vdW-DF2 made the structures and vibrations, from starts that learned potentials proposed, and r²SCAN+rVV10, optB88-vdW and RPBE are single points on those structures. optB88-vdW is close kin to rev-vdW-DF2, so their agreement shows little. RPBE has no dispersion, so it binds large fragments too weakly, to the slab and to each other. A star marks what is adsorbed. Energies are electronic, with no zero-point energy unless they say so. PET-MAD ran with D3 dispersion. The slab is Al66Ta18, with its lowest 48 atoms held, in a cell of 1.40 nm² by 27.5 Å, with a dipole correction. Its k-mesh is 2×2 shifted for structures and 3×3 for energies, which are extrapolated from a Gaussian smearing of 0.2 eV. Each energy had a search for lower electronic states. rev-vdW-DF2's also tested for a magnet, and the other methods have spin only where it found one. In a bond or a structure the slab's atoms are marked (s) and the layer's (l), and z is from the slab's highest atom under the layer alone. Atoms count as bonded within 1.22 times the sum of their covalent radii plus 0.1 Å, and hollows of different stacking aren't told apart. Wavenumbers are with the slab held still, so by the reduced mass the stretch of a bond to one of its atoms is too low, by up to about half where that atom is much the lighter. The layer is held still too, so the stretch of a heavy atom's bond to one of its light atoms can be several times too low. The layer serves as the surface. Its atoms stay near their places in the lowest arrangement found in which all touch the slab, and none of the slab's moves by over about 1.8 Å. Each energy is taken against that layer alone. Whatever the equation names is added to the whole layer. Whether such a layer would form, or last at a process's temperature, isn't tested here.", "the_layer_alone_in_rev-vdW-DF2": {"copies_by_their_bonds": {"Al to 1 Al": 12, "Al to 5 Al": 6, "Al to 4 Al and 1 Ta": 6}, "contacts_of_bonding_length_between_copies": {"Al–Al": 72}}, "known_errors": ["Against 9 binding energies of H, O and small molecules on Ru, Rh and Ir, derived from measurements, the mean absolute error was 0.33 eV (29% of the mean size) in rev-vdW-DF2, 0.49 (43%) in r²SCAN+rVV10, 0.33 (29%) in optB88-vdW and 0.29 (25%) in RPBE. In rev-vdW-DF2, all of them were too strong. RPBE's error is mostly that of NH₃ and two alkanes, which it binds too weakly or not at all. In rev-vdW-DF2, 7 differences between them of over 0.2 eV (0.61 on average) were 25% off, and 100% had the right sign. So rev-vdW-DF2 missed our pass mark (0.2 eV and 25%, with differences under 50% off and 85% right in sign). Trends between faces are barely tested. No measured case had a halogen, a precursor or a large ligand, or was on Mo or a compound.", "That check is of clean faces. Among spectators only two values were checked, water's binding among O on Ru and CO's barrier to burning among O on Rh (with 0.44 of a layer, against the measured 0.5), and the mean absolute error was 0.18 eV (20% of the mean size) in rev-vdW-DF2, 0.33 (37%) in r²SCAN+rVV10, 0.18 (21%) in optB88-vdW and 0.27 (30%) in RPBE. These are too few for a pass.", "A lower arrangement may exist. A fragment that is no step's reactant has seldom had such a start.", "Of 161 random states and tops on covered faces, a search twice as long from another seed found one lower by over 0.1 eV for 29 (18%), by 1.12 eV at most, and only a higher one for 25. It found one for 1 of the 2 that had none.", "In 14 random cases with no spin in the narrower cells, VASP's r²SCAN+rVV10 gave the saddles' heights over their two ends within 0.008 eV of this program's on average (1.0% of their mean size), and 0.04 eV at worst."], "search": "The learned potential PET-MAD relaxed 32 starts. Another learned potential relaxed the lowest again, with more starts. DFT relaxed 3 of the proposed structures.", "reaction": "Cl(g) → Cl*", "its_energy_eV": {"covered": {"rev-vdW-DF2": -3.73, "r²SCAN+rVV10": -3.85, "optB88-vdW": -3.73, "RPBE": -3.3, "range": "0.55 eV, 15% of their mean size (0.12 eV without RPBE)", "signs": "agree"}, "clean": {"rev-vdW-DF2": -3.9, "r²SCAN+rVV10": -3.92, "optB88-vdW": -3.9, "RPBE": -3.54}}, "rise_from_the_clean_face_eV": {"rev-vdW-DF2": 0.16, "r²SCAN+rVV10": 0.07, "optB88-vdW": 0.17, "RPBE": 0.24, "range": "0.17 eV, 106% of their mean size (0.10 eV without RPBE)", "signs": "agree"}, "in_rev-vdW-DF2": {"bonded": "Cl to 2 Al", "bonded_on_the_clean_face": "Cl to 2 Al", "bonds_to_the_slab_Å": {"Cl1–Al(l)": [2.37, 2.37]}, "bader_charge_e": -0.89, "work_function_eV": {"the_layer_alone": 4.35, "with_it": 4.35}, "wavenumbers_cm-1": "70 129 224", "structure_Å": "Cl1 0.00 0.00 4.49; Al(l) -1.53 -0.37 2.71; Al(l) 1.51 -0.38 2.71"}, "run_times": ["a search for a fragment's layers with the learned potential PET-MAD (114 atoms): 2,377 s on 16 vCPUs (AMD EPYC).", "anneals by molecular dynamics, and relaxations with a learned potential, and not DFT (108 atoms): 143 s on one shared H100.", "relaxations with a learned potential, and not DFT, 2 runs (108 to 109 atoms): 1 to 2 s each on one shared H100.", "rev-vdW-DF2 relaxation of a slab in our DFT code, 5 runs (108 to 109 atoms): 69 to 216 s each on 16 vCPUs (AMD EPYC, Intel Xeon).", "rev-vdW-DF2 single point on a slab in our DFT code, with a search for lower electronic states, 4 runs (108 to 109 atoms): 64 to 701 s each on 16 vCPUs (AMD EPYC, Intel Xeon).", "a search for a fragment's poses with the learned potential PET-MAD (109 atoms): 120 s on 16 vCPUs (Intel Xeon).", "r²SCAN+rVV10 single point on a slab in our DFT code, with a search for lower electronic states, 2 runs (108 to 109 atoms): 146 to 158 s each on 16 vCPUs (AMD EPYC).", "optB88-vdW single point on a slab in our DFT code, with a search for lower electronic states, 2 runs (108 to 109 atoms): 74 to 156 s each on 16 vCPUs (Intel Xeon).", "RPBE single point on a slab in our DFT code, with a search for lower electronic states, 2 runs (108 to 109 atoms): 95 to 101 s each on 16 vCPUs (Intel Xeon).", "rev-vdW-DF2 force constants of an adsorbate by finite differences in our DFT code (109 atoms): 125 s on 16 vCPUs (AMD EPYC)."]}